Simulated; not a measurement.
{"formula": "V2Pd3", "space_group": "I4/mmm", "property": "magnetic ground state among collinear orders", "method": {"name": "r²SCAN", "program": "dft", "known_error": "On metals of V to Ni other than oxides and halides in our tests, it told rightly whether a magnet has a net moment or is an antiferromagnet in 82 of 96, made strong magnets' net moments 14% too large on average, and gave moments to 13 of 22 that have no magnetic order. Its competing phases and elements may have used one too. Put on one zero, their energies agreed within 0.13 meV per atom in nine of ten, but about one magnetic run in fifty ended in another state."}, "notes": ["The moments are spins alone, and a site's is that within a sphere whose radius is about 0.4 of its atom's shortest bond.", "r²SCAN can give a metal moments that are too large, or that the real one lacks, and can choose the wrong order.", "r²SCAN's large moments on V made several metals' volumes over 5% too large in our tests."], "caution": "Some of these results are doubtful; see the notes after them.", "structure": {"cell": {"a": 2.751, "c": 19.212}, "sites": [["V", "4e", 0, 0, 0.3998], ["Pd", "2a", 0, 0, 0], ["Pd", "4e", 0, 0, 0.1956]], "relaxed_in": "r²SCAN", "starting_structure": "a calculated one from the Alexandria database"}, "values": {"magnetic_order": "antiferromagnetic", "kind_of_order_is_decided_in_this_method": true, "net_moment_μB_per_formula_unit": 0.0, "site_moments_μB": {"V": [1.72, -1.72]}, "list_of_orders": [{"order": "the ground state's order (spins opposed in half of the V–V pairs at 2.74 Å, all at 3.85 Å and half at 6.08 Å)", "energy_meV_per_magnetic_atom": -116}, {"order": "spins opposed in half of the V–V pairs at 2.74 Å, none at 3.85 Å and half at 6.08 Å", "energy_meV_per_magnetic_atom": -114}, {"order": "spins opposed in all of the V–V pairs at 2.74 Å, none at 3.85 Å and half at 6.08 Å", "energy_meV_per_magnetic_atom": -103}, {"order": "spins opposed in all of the V–V pairs at 2.74 Å, all at 3.85 Å and half at 6.08 Å", "energy_meV_per_magnetic_atom": -94}, {"order": "parallel spins (1.3 μB on V)", "energy_meV_per_magnetic_atom": 0}]}, "ground_state": {"method": "r²SCAN", "program": "dft", "energy_above_hull_meV_per_atom": 36}, "notes_on_the_results": {"notes": ["By their coarse meshes of k-points, the list's energies can be several meV off.", "Spins are opposed in half of the V–V pairs at 2.75 Å and in all at 3.85 Å.", "This is the lowest state found from 18 collinear starts. The list's distances and energies, per V, are from rougher runs with fewer k-points, on one structure close to the final one. With the two compared states relaxed and with the full k-points, this state lies 93 meV per V below the state without moments. The list leaves out further states, from −14.2 up.", "In its magnetic order, a distortion strains the crystal by up to 0.8%, which is averaged out in the structure that is given."]}}